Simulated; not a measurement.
{"formula": "NaLiBa2H6", "space_group": "Fm-3m", "property": "orbital make-up of the electronic states", "method": {"name": "r²SCAN, with Löwdin's projections of the states", "program": "our DFT code", "known_error": "In our tests on 61 crystals, our DFT code and VASP agreed within 0.05 eV on a centre and 1 point on a share nine times in ten, but another choice of orbitals often changes a share by 10 to 60% of itself, and typically moves a centre by 0.1 eV, or by 0.3 for an early metal's d and 0.7 for a metal's p."}, "notes": ["Our DFT code projects the states on free atoms' orbitals, made orthogonal by Löwdin's method, and our own script averages over energy, so counts and shares are approximate.", "A shell's centre is the mean energy of the middle 80% of its filled states, over all its element's atoms, and its marks are the means around their 10% and 90% points. Its count includes its share of the bonds, so a formally empty shell has one too.", "Energies are from the valence-band top, and states are counted down to −12 eV, or −17 for Ba 5p. A shell may have gaps between its marks, so its centre is a mean and needn't be a level. Weight in a distant band can pull a mark far out, and the centre too.", "The shares of the highest filled and the lowest empty state are means over any states that are degenerate with them. Those within 0.3 eV can differ, since a flatter band nearby can outweigh that state.", "The rest of the states lies in shells that aren't named, such as most elements' outer s, or in no orbital, as between the atoms. Most metals' empty p shells aren't projected on, so their neighbours' counts and shares take in part of that weight.", "The empty d shell of Ba is projected on for the shares, and not for the counts.", "The d shell of Ba is wide enough to take in part of the neighbours' states, so its weight in the filled states can be too high.", "These states are calculated without spin–orbit coupling, which would split Ba 5p.", "The remaining notes are on the crystal's structure and ground state.", "The gap in r²SCAN is typically 20 to 30% too narrow, by our tests."], "values": {"filled_shells": {"Ba 5p": {"electrons_per_atom": 6.0, "centre_eV": -12.29, "lower_mark_eV": -12.6, "upper_mark_eV": -12.0}, "H 1s": {"electrons_per_atom": 1.6, "centre_eV": -1.61, "lower_mark_eV": -2.8, "upper_mark_eV": -0.7}}, "shares_within_0.3_eV_of_the_valence_band_top_percent": {"H 1s": 89, "Ba 5d": 8, "the rest": 3}, "shares_within_0.3_eV_of_the_conduction_band_bottom_percent": {"Ba 5d": 81, "H 1s": 2, "the rest": 16}, "shares_of_the_highest_filled_state_percent": {"H 1s": 97, "the rest": 3}, "shares_of_the_lowest_empty_state_percent": {"Ba 5d": 81, "the rest": 19}}, "structure": {"cell": {"a": 8.222}, "sites": [["Na", "4a", 0, 0, 0], ["Li", "4b", 0.5, 0.5, 0.5], ["Ba", "8c", 0.25, 0.25, 0.25], ["H", "24e", 0.2621, 0, 0]], "relaxed_in": "r²SCAN", "starting_structure": "a calculated one from the Open Quantum Materials Database"}, "ground_state": {"method": "r²SCAN", "program": "our DFT code", "energy_above_hull_meV_per_atom": 13, "magnetic_order": "none"}, "notes_on_the_results": {"notes": ["The highest energy at which Ba 5p holds most of the states is −11.95 eV, and the next band begins 7.55 eV above that."]}, "run_times": {"this_property": ["Our DFT code, r²SCAN single point with density of states, 2 runs (10 atoms, 6×6×6 k-mesh, 12×12×12 k-mesh for the density of states): 4 to 6 s each on 16 vCPUs (Intel Xeon).", "Of these, the runs added for the analysis of the shells (methods run: r²SCAN) used 96 vCPU-seconds.", "Of these, the runs added for the analysis of the band edges (methods run: r²SCAN) used 64 vCPU-seconds.", "A calculation may also rest on runs that weren't added for it."]}}